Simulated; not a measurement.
{"formula": "SrRhPdAs2", "space_group": "I-4m2", "property": "Bader charges", "method": {"name": "r²SCAN, with Bader's analysis of the density", "program": "our DFT code", "known_error": "In our tests on over 100 crystals, our DFT code's and VASP's mean charges of an element differed by 0.01 e in the median, and by about 0.3 e at most, in perchlorates, where our DFT code's match a calculation with all the electrons."}, "notes": ["A Bader charge is not an oxidation state: in a salt it's usually smaller, and in an alloy it also counts how the atoms share the space.", "Our own script averages the atoms' charges, and gives any maximum of the density on a bond between two like atoms of a non-metal or metalloid to those atoms.", "Electrons between the atoms, as in an electride, count as an atom's unless the density has a maximum there."], "structure": {"cell": {"a": 4.333, "c": 10.513}, "sites": [["Sr", "2a", 0, 0, 0], ["Rh", "2c", 0, 0.5, 0.25], ["Pd", "2d", 0, 0.5, 0.75], ["As", "4e", 0, 0, 0.3689]], "relaxed_in": "r²SCAN", "starting_structure": "a calculated one from the Alexandria database"}, "values": {"mean_charges_e": {"Sr": 1.43, "Rh": -0.37, "Pd": -0.32, "As": -0.37}, "mean_basin_volumes_Å3": {"Sr": 18.2, "Rh": 19.6, "Pd": 18.9, "As": 21.0}}, "ground_state": {"method": "r²SCAN", "program": "our DFT code", "energy_above_hull_meV_per_atom": 76, "magnetic_order": "none"}, "run_times": {"this_property": ["Our DFT code, r²SCAN single point with Bader charges (5 atoms, 864 k-points): 20 s on 4 vCPUs (AMD EPYC)."]}}